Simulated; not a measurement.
{"formula": "Rb2KCeBr6", "space_group": "P2_1/c", "property": "relaxed structure and formation energy", "method": {"name": "r²SCAN+U (U = 1 eV on Ce)", "program": "dft", "known_error": "On oxides and halides of Ce and uranium in our tests, it missed measured formation enthalpies by 0.04 eV per atom on average."}, "notes": ["A learned potential took the relaxation's first steps, and DFT finished it. No distortion of lower symmetry was looked for, except any that an order of spins or orbitals brings, so the crystal may be unstable against one.", "The hull is built from a list of measured and predicted phases of these elements, in the same method. Most of those were relaxed by a learned potential and then loosely by DFT, which in a few left the potential's cell as it was.", "The energies of the metals with a U, and of O₂, F₂ and Cl₂, each have a shift that is fitted to measured formation enthalpies.", "A label such as Br1 counts that element's sites, in the structure's order.", "The formation energy is relative to bcc Rb, bcc K, Ce's fitted energy and solid Br₂.", "Our list of phases has no other structure of this formula, so none was compared.", "The electrons with a U may settle in several states, and this is the lowest that a search found in this cell. The moment on Ce is the spin alone, without the orbital moment, which opposes the spin and is usually larger.", "In our tests on UO₂, CeO₂ and CeF₃, the gap in r²SCAN+U was about 1 to 3 eV too narrow (against the measured gaps in Chen and Kaltsoyannis, J. Phys. Chem. C 126, 11426, 2022; Lukens et al., Chemical Science, 2023; and Itoh et al., Journal of Luminescence, 2009).", "r²SCAN+U can choose the wrong magnetic order, or give one to a crystal that really has none."], "caution": "Some of these results are doubtful; see the notes after them.", "structure": {"cell": {"a": 7.984, "b": 8.6, "c": 13.887, "beta": 123.78}, "sites": [["Rb", "4e", 0.2157, 0.0808, 0.7468], ["K", "2a", 0, 0, 0], ["Ce", "2d", 0.5, 0, 0.5], ["Br", "4e", 0.1482, 0.1811, 0.4456], ["Br", "4e", 0.2614, 0.7137, 0.4346], ["Br", "4e", 0.3833, 0.0437, 0.2622]], "relaxed_in": "r²SCAN+U (U = 1 eV on Ce)", "before_relaxation": {"source": "a calculated one from the Alexandria database", "space_group": "P2_1/c", "cell": {"a": 8.14, "b": 8.646, "c": 14.19, "beta": 124.31}, "sites": [["Rb", "4e", 0.2196, 0.0739, 0.7467], ["K", "2a", 0, 0, 0], ["Ce", "2d", 0.5, 0, 0.5], ["Br", "4e", 0.1551, 0.1836, 0.4453], ["Br", "4e", 0.2581, 0.7178, 0.4338], ["Br", "4e", 0.3834, 0.0451, 0.2656]]}}, "values": {"formation_energy_eV_per_atom": -2.123, "energy_above_hull_meV_per_atom": 16, "band_gap_eV": 2.15, "gap_is_direct": true, "least_direct_gap_eV": 2.15, "density_g_per_cm3": 3.48, "volume_Å3_per_atom": 39.63, "magnetic_order": "ferromagnetic", "kind_of_order_is_decided_in_this_method": false, "net_moment_μB_per_formula_unit": 1.0, "dimensions_of_bonding": 3, "is_polar": false, "nearest_neighbours_Å": {"Ce–Br": 2.91, "K–Br": 3.22, "Rb–Br": 3.44}, "neighbours": {"Rb": "8 Br at 3.44 to 4.22 Å [1 more Br at 4.83 Å]", "K": "6 Br (2 at 3.22, 2 at 3.24 and 2 at 3.27 Å) [KBr₆ octahedron, angles 86 to 94°]", "Ce": "6 Br (2 at 2.91, 2 at 2.92 and 2 at 2.93 Å) [CeBr₆ octahedron]", "Br1": "1 Ce at 2.92 Å, 1 K at 3.24 Å and 3 Rb (1 at 3.47, 1 at 3.71 and 1 at 4.00 Å)", "Br2": "1 Ce at 2.93 Å, 1 K at 3.27 Å and 3 Rb (1 at 3.51, 1 at 3.65 and 1 at 4.22 Å)", "Br3": "1 Ce at 2.91 Å, 1 K at 3.22 Å and 2 Rb at 3.44 and 3.46 Å"}, "lowest_mixture_of_other_formulas": [{"formula": "Rb2CeBr5", "space_group": "Pnma", "share_of_atoms": 0.8, "formation_energy_eV_per_atom": -2.176, "structure_is_from": "the Materials Project"}, {"formula": "KBr", "space_group": "Fm-3m", "share_of_atoms": 0.2, "formation_energy_eV_per_atom": -1.988, "structure_is_from": "the Materials Project"}], "energy_above_that_mixture_meV_per_atom": 16}, "notes_on_the_results": {"notes": ["The magnetic order is undecided, since the lowest states are too close to rank with confidence. The spins lie 8.0 Å or more apart and hardly couple, so they would be paramagnetic at all but the lowest temperatures.", "Occupations of the f shells' natural orbitals, out of 1 for each spin, with U = 1 eV on Ce: Ce, majority 1.00, 0.03 × 3, 0.01 × 3 and minority 0.02 × 3, 0.01 × 3, 0.00.", "The band gap is direct, at the zone-boundary point k = (0, 0.5, 0.5). Both edges of the gap belong to the majority spin. The valence bands are as high at Γ, to within 0.01 eV. Here k is in the reciprocal axes of the conventional cell."]}, "run_times": {"relaxation_and_ground_state": ["The learned potential PET-MAD, first guess at the structure, which DFT may not use (20 atoms): 20 s on 4 vCPUs (AMD EPYC).", "r²SCAN+U single point, 6 runs (20 atoms): from 20 s (8 k-points, spin-polarised, light settings) to 82 s (12 k-points, spin-polarised) on 4 vCPUs, summing to 4.3 min.", "r²SCAN+U single point, 7 runs (spin-polarised, light settings): from 13 s (20 atoms, 12 k-points) to 44 s (40 atoms, 8 k-points) on 16 vCPUs, summing to 3.6 min.", "r²SCAN+U search for the lowest filling of the orbitals, 2 runs (20 atoms, 4 k-points, spin-polarised, light settings): 64 to 70 s each on 4 vCPUs.", "r²SCAN+U relaxation, 3 runs (20 atoms, spin-polarised): from 3.2 min to 3.9 min (both of those: 60 k-points, 2 steps) on 16 vCPUs (Intel Xeon), summing to 11 min.", "r²SCAN+U single point with band energies, 2 runs (20 atoms, 60 k-points, spin-polarised): 1.9 min (bands at 37 k-points) and 2.7 min (bands at 57 k-points) on 16 vCPUs (Intel Xeon).", "Together these used 5.6 vCPU-hours."]}}